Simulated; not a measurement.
{"formula": "C13H13ClN2O3", "space_group": "P2_1", "property": "refractive index and optical absorption", "method": {"name": "r²SCAN+rVV10 by independent particles, moved to HSE06's gap, without excitons, local fields, phonons or spin–orbit coupling", "program": "dft", "known_error": "In our tests on three crystals of molecules or rare-gas atoms the refractive index was 6 to 9% too high, partly because their relaxed cells are denser than the measured ones."}, "notes": ["Local fields, which are strong in a molecule or a molecular ion, would lower the index most along its bonds, and can halve the birefringence, though they hardly changed a carbonate's.", "The onsets rest on HSE06's gap, which is too narrow in such crystals, and leave out excitons, which lower a real edge and so take back much of that error, or reverse it. In our two tests, that gap lay 0.3 and 0.4 eV above the measured edge of absorption.", "Coordinates of k are in the reciprocal axes of the conventional cell.", "The remaining notes are on the crystal's structure and ground state.", "In a crystal of molecules, the gap in r²SCAN+rVV10 was typically 35 to 45% narrower than by G₀W₀ in our tests."], "values": {"refractive_index_at_long_wavelengths": 1.77, "electronic_permittivity": 3.13, "refractive_index_at_589_nm": 1.82, "refractive_index_at_589_nm_by_polarisation": {"at 16° from a": 1.68, "along b": 1.83, "at 13° from c": 1.96}, "birefringence_at_long_wavelengths": 0.242, "birefringence_at_589_nm": 0.282, "abbe_number": 18, "onset_of_direct_absorption_at_1_per_μm_eV": 3.74, "onset_above_band_gap_eV": 0.09, "onset_of_direct_absorption_at_10_per_μm_eV": 4.03, "direct_absorption_at_589_nm_per_μm": 0, "efficiency_of_an_ideal_solar_cell_0.5_μm_thick_by_direct_absorption_percent": 0.4}, "structure": {"cell": {"a": 8.833, "b": 5.685, "c": 12.327, "beta": 87.14}, "sites": [["C", "2a", -0.0034, 0.0132, 0.2067], ["C", "2a", 0.0367, 0.8509, 0.1269], ["C", "2a", 0.0611, 1, 0.3074], ["C", "2a", 0.1423, 0.6748, 0.1466], ["C", "2a", 0.1651, 0.8272, 0.3286], ["C", "2a", 0.207, 0.6622, 0.2486], ["C", "2a", 0.2683, 0.1129, 0.7204], ["C", "2a", 0.2918, 0.9864, 0.9165], ["C", "2a", 0.2996, 0.2627, 0.6354], ["C", "2a", 0.3173, 0.4738, 0.2726], ["C", "2a", 0.3288, 0.1474, 0.8232], ["C", "2a", 0.3957, 0.4577, 0.6499], ["C", "2a", 0.4217, 0.3375, 0.833], ["H", "2a", -0.0156, 0.8582, 0.0494], ["H", "2a", 0.0863, 0.6477, 0.809], ["H", "2a", 0.1702, 0.9531, 0.9247], ["H", "2a", 0.2145, 0.8156, 0.407], ["H", "2a", 0.1926, 0.9658, 0.7084], ["H", "2a", 0.251, 0.239, 0.5572], ["H", "2a", 0.253, 0.4101, 0.1017], ["H", "2a", 0.3481, 0.8162, 0.9058], ["H", "2a", 0.3254, 0.062, 0.9931], ["H", "2a", 0.3962, 0.5893, 0.4966], ["H", "2a", 0.475, 0.3814, 0.9076], ["H", "2a", 0.4711, 0.1248, 0.2374], ["H", "2a", 0.5029, 0.7506, 0.591], ["O", "2a", 0.1795, 0.5198, 0.0674], ["O", "2a", 0.3519, 0.3271, 0.1963], ["O", "2a", 0.3712, 0.4652, 0.3644], ["N", "2a", 0.4315, 0.6151, 0.5732], ["N", "2a", 0.4533, 0.4857, 0.749], ["Cl", "2a", 0.0071, 0.2013, 0.4088]], "relaxed_in": "r²SCAN+rVV10", "starting_structure": "a measured one from the Crystallography Open Database"}, "ground_state": {"method": "r²SCAN+rVV10", "program": "dft", "energy_above_hull_meV_per_atom": 201, "magnetic_order": "none"}, "notes_on_the_results": {"notes": ["Every transition is moved up by 0.82 eV, which makes the least direct gap 3.74 eV, as in HSE06. The band gap in HSE06 is 3.65 eV, and without phonons nothing is absorbed between the two.", "The transition across r²SCAN+rVV10's least direct gap, at a point near k = (0.01, 0.37, 0.01), is weak: its Kane energy 2|p|²/m is 0.36 eV, as a mean over polarisations. The first transition at that point whose mean Kane energy is 1 eV or more lies 1.66 eV higher.", "The polarisations' onsets lie close together: their spread, from where one reaches 1 per μm to where all do, is 0.05 eV.", "Up to 11 eV, the mean ε₂, smoothed by 0.1 eV, has peaks of 2.2 at 4.3 eV, 5.0 at 5.5 eV, 2.5 at 6.5 eV and 1.5 at 8.5 eV.", "The remaining notes are on the crystal's structure and ground state.", "Its volume ends 6% smaller than in the measured structure from which it began. The calculation leaves out thermal and zero-point expansion."]}, "run_times": {"this_property": ["HSE06 single point with band energies (64 atoms, 18 k-points, bands at 7 k-points): 49 s on 32 vCPUs (Intel Xeon).", "r²SCAN+rVV10 single point with independent-particle optics (64 atoms, 32 k-points, 16-point k-mesh for the optics, 252 bands, k·p interpolation between the k-points): 28 s on 16 vCPUs (AMD EPYC).", "r²SCAN+rVV10 single point with independent-particle optics (64 atoms, 32 k-points, 1 k-point for the optics, 89 empty bands): 23 s on 16 vCPUs (AMD EPYC).", "Together these used 40 vCPU-minutes."]}}